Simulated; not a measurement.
{"formula": "ZrSi", "space_group": "Cmcm", "property": "electric field gradients and quadrupole couplings", "method": {"name": "r²SCAN", "program": "dft", "known_error": "In our tests on 74 crystals, 83 quadrupole couplings of various elements lay typically 10% from the measured ones, and within 25% four times in five, though small ones can be far off."}, "notes": ["The gradients are for atoms at rest. Vzz is the tensor's principal value of largest size. A coupling is the size of eQVzz/h, for the isotope's tabulated quadrupole moment Q (Stone, IAEA, INDC(NDS)-0833, 2021)."], "caution": "Some of these results are doubtful; see the notes after them.", "structure": {"cell": {"a": 3.768, "b": 9.945, "c": 3.761}, "sites": [["Zr", "4c", 0, 0.1451, 0.25], ["Si", "4c", 0, 0.4221, 0.25]], "relaxed_in": "r²SCAN", "starting_structure": "a measured one from the Crystallography Open Database"}, "values": {"sites": {"Zr": {"Vzz_1e21_V_per_m2": -1.72, "asymmetry": 0.13, "Vzz_axis": "along b (towards a neighbouring Si)", "isotope": "91Zr", "quadrupole_coupling_size_MHz": 7.32, "highest_NQR_line_MHz": 2.19}, "Si": {"Vzz_1e21_V_per_m2": -1.74, "asymmetry": 0.4}}}, "ground_state": {"method": "r²SCAN", "program": "dft", "energy_above_hull_meV_per_atom": 0, "magnetic_order": "none"}, "notes_on_the_results": {"notes": ["At Si, a coarser mesh of k-points may change the gradient by up to a quarter, or by 0.04 × 10²¹ V/m² where it is small."]}, "run_times": {"this_property": ["r²SCAN single point with electric field gradients, 2 runs (4 atoms): 10 s (5,760 k-points) and 17 s (14,400 k-points) on 16 vCPUs."]}}